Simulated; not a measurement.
{"material": "AlN with Sr on 8.33% of the cation sites and Hf on 8.33% of the cation sites, stress-free", "wanted": "its permittivity, stiffness and piezoelectric constants", "series": ["AlN with 4 X on cation sites and 4 Hf on cation sites, in a cell of 48 formula units, stress-free: the element X changes", "AlN with 4 Sr on cation sites and 4 X on cation sites, in a cell of 48 formula units, stress-free: the element X changes", "AlN with n Sr on cation sites and n Hf on cation sites, in a cell of 48 formula units, stress-free: the number n changes"], "method": "Plane-wave PAW DFT in our DFT code, at 0 K, in a neutral periodic cell of 48 formula units, Al40Sr4Hf4N48, with a smooth cutoff centred at 570 eV (510 in HSE06). Structures were searched with the learned potential PET-MAD, and relaxed on the forces of r²SCAN+rVV10. The cations are in one fixed quasi-random arrangement. The cell's a and c are relaxed, and it keeps its hexagonal shape. Values in r²SCAN, PBEsol, LDA and HSE06 are each relaxed again in that functional, on its own lattice. Gaps are between the last filled and the first empty level on four k-points that include Γ, after a search for lower electronic states. Optical permittivities and Born charges are by perturbation theory, on k-points that our DFT code refines. The ions' harmonic response, the stiffness and the Berry phases are by finite differences on the k-point (¼, ¼, ¼), and in HSE06 on those four points.", "definitions": "Permittivities are relative and at fixed strain, stiffnesses are at fixed field, and piezoelectric constants are the proper ones. All are those of one domain, with no part from moving walls, hopping defects or a change of phase. Axis 3 is c, from a cation to the anion that it bonds along c, and the tensors are averaged about it. d33f = e33/C33 and e31f = e31 − e33·C13/C33 are a clamped film's, kt² = e33²/(e33² + ε₀·ε33·C33), and the sound speed is the longitudinal one at open circuit. The effective polar frequency is that at which one vibration with all the Born charges' strength would give the ions' part of the permittivity. The shifts are means along axis 3, for a field or a strain along it, and linearity is tested only there. Coordinations are Hoppe's effective ones.", "known_errors": ["Mean errors of r²SCAN+rVV10 against measurements at room temperature, with marks that were set beforehand: undoped wurtzites' stiffness, 5% on 15 values (mark 10%); undoped wurtzites' piezoelectric constants, 17% on 6 values (mark 20%); undoped wurtzites' static permittivity, 8% on 5 values (mark 15%); AlScN's stiffness, 5% on 14 values (mark 10%) and 8% on 6 changes with doping (mark 50%); AlScN's piezoelectric constants e, 10% on 11 values (mark 20%) and 22% on 2 changes with doping (mark 50%); AlScN's piezoelectric constants d, 13% on 7 values (mark 30%); d33 in wurtzite alloys other than AlScN, 57% on 4 values (mark 30%), which misses; their gain in d33, 37% on 6 changes with doping (mark 50%); AlN alloys' coupling, 36% on 7 values (mark 30%) and 65% on 2 changes with doping (mark 50%), which misses; AlN alloys' sound speed, 6% on 5 values (mark 7%) and 20% on 3 changes with doping (mark 50%); AlN alloys' static permittivity, 19% on 8 values (mark 20%); wurtzites' optical permittivity, 12% on 11 values (mark 10%) and 37% on 5 changes with doping (mark 50%), which misses.", "For AlN and its alloys alone, the sizes were off by these amounts: static permittivity −35 to +15% (9 values); constants e −13 to +24% (14 values); constants d −22 to +28% (9 values); coupling −4 to +94% (7 values); stiffness −16 to +14% (19 values); optical permittivity −6 to −3% (3 values).", "Most alloys' measured values are films' or resonators', and laboratories differ by up to about half, so that error may not all be the method's. Strained films, GaN's piezoelectric constants and hosts other than AlN, GaN and ZnO weren't checked against measurements.", "Against denser k-meshes, in three alloys, the semilocal permittivities, stiffnesses and e33 moved by 0.2% at most, and the shears' e by under 2%.", "In 8 polar cells VASP, along our DFT code's patterns of shifts, differed on average by 12.6% in the ions' part of ε33, 1.2% in e33 and 0.3% in C33.", "In 12 nitride alloys, the standard deviation between two or three quasi-random arrangements was 0 to 8% in e33, 1 to 12% in d33f and 0 to 5% in ε33."], "phases": {"wurtzite": {"static_permittivity_33": {"r²SCAN+rVV10": 11.47, "r²SCAN": 11.54, "PBEsol": 12.24, "LDA": 11.95, "HSE06": 11.44}, "static_permittivity_11": {"r²SCAN+rVV10": 9.1, "r²SCAN": 9.12, "PBEsol": 9.7, "LDA": 9.5, "HSE06": 9.0}, "optical_permittivity_33": {"r²SCAN+rVV10": 4.91, "r²SCAN": 4.88, "PBEsol": 5.39, "LDA": 5.3, "HSE06": 4.74}, "optical_permittivity_11": {"r²SCAN+rVV10": 4.7, "r²SCAN": 4.67, "PBEsol": 5.14, "LDA": 5.07, "HSE06": 4.54}, "e33_C_per_m2": {"r²SCAN+rVV10": 1.48, "r²SCAN": 1.43, "PBEsol": 1.59, "LDA": 1.66, "HSE06": 1.49}, "e31_C_per_m2": {"r²SCAN+rVV10": -0.58, "r²SCAN": -0.56, "PBEsol": -0.62, "LDA": -0.64, "HSE06": -0.58}, "e15_C_per_m2": {"r²SCAN+rVV10": -0.38, "r²SCAN": -0.36, "PBEsol": -0.39, "LDA": -0.42, "HSE06": -0.37}, "d33_pm_per_V": {"r²SCAN+rVV10": 7.4, "r²SCAN": 7.0, "PBEsol": 8.9, "LDA": 8.9, "HSE06": 7.5}, "d31_pm_per_V": {"r²SCAN+rVV10": -3.1, "r²SCAN": -3.0, "PBEsol": -3.7, "LDA": -3.8, "HSE06": -3.2}, "d15_pm_per_V": {"r²SCAN+rVV10": -4.0, "r²SCAN": -3.8, "PBEsol": -4.5, "LDA": -4.6, "HSE06": -3.8}, "d33f_pm_per_V": {"r²SCAN+rVV10": 5.01, "r²SCAN": 4.83, "PBEsol": 5.83, "LDA": 5.82, "HSE06": 5.1}, "e31f_C_per_m2": {"r²SCAN+rVV10": -1.14, "r²SCAN": -1.09, "PBEsol": -1.26, "LDA": -1.33, "HSE06": -1.15}, "thickness_coupling_kt2_percent": {"r²SCAN+rVV10": 6.8, "r²SCAN": 6.3, "PBEsol": 7.9, "LDA": 8.3, "HSE06": 7.0}, "C33_GPa": {"r²SCAN+rVV10": 296, "r²SCAN": 296, "PBEsol": 272, "LDA": 285, "HSE06": 293}, "C11_GPa": {"r²SCAN+rVV10": 317, "r²SCAN": 316, "PBEsol": 296, "LDA": 310, "HSE06": 317}, "C12_GPa": {"r²SCAN+rVV10": 135, "r²SCAN": 132, "PBEsol": 130, "LDA": 138, "HSE06": 134}, "C13_GPa": {"r²SCAN+rVV10": 113, "r²SCAN": 110, "PBEsol": 111, "LDA": 117, "HSE06": 113}, "C44_GPa": {"r²SCAN+rVV10": 95, "r²SCAN": 96, "PBEsol": 88, "LDA": 91, "HSE06": 96}, "sound_speed_along_c_km_per_s": {"r²SCAN+rVV10": 8.62, "r²SCAN": 8.61, "PBEsol": 8.33, "LDA": 8.44, "HSE06": 8.58}, "gap_eV": {"r²SCAN+rVV10": 2.74, "r²SCAN": 2.76, "PBEsol": 2.34, "LDA": 2.32, "HSE06": 3.58}, "lattice_constants_A": {"r²SCAN+rVV10": [3.215, 5.089], "r²SCAN": [3.22, 5.098], "PBEsol": [3.222, 5.089], "LDA": [3.197, 5.047], "HSE06": [3.218, 5.084]}, "what_explains_them_in_r²SCAN+rVV10": {"c_over_a": 1.583, "mean_u": 0.3851, "least_and_most_buckling_of_a_column_A": [0.22, 0.72], "volume_per_cation_site_A3": 22.78, "density_g_per_cm3": 4.276, "by_element": {"Al": {"coordination": 3.9, "bond_A": 1.905, "bader_charge_e": 2.49, "born_charge_11_33_e": [2.58, 2.72], "shift_against_N_pm_per_MV_per_cm": 0.29, "shift_against_N_pm_per_percent_of_strain": 0.84}, "Sr": {"coordination": 4.1, "bond_A": 2.373, "bader_charge_e": 1.42, "born_charge_11_33_e": [2.3, 2.42], "shift_against_N_pm_per_MV_per_cm": 0.2, "shift_against_N_pm_per_percent_of_strain": 2.19}, "Hf": {"coordination": 4.1, "bond_A": 2.058, "bader_charge_e": 2.34, "born_charge_11_33_e": [3.6, 4.09], "shift_against_N_pm_per_MV_per_cm": 0.33, "shift_against_N_pm_per_percent_of_strain": 1.52}, "N": {"coordination": 3.7, "bond_A": 1.919, "bader_charge_e": -2.39, "born_charge_11_33_e": [-2.64, -2.81]}}, "largest_shear_stress_that_the_held_shape_leaves_GPa": 1.0, "effective_polar_frequency_11_33_per_cm": [595, 518], "ions'_part_of_the_permittivity_33": {"linear": 6.56, "between fields of ±1 MV/cm": 6.56}, "with_the_ions_clamped": {"e33_C_per_m2": -0.49, "C33_GPa": 419}, "ions'_part_of_e33_C_per_m2": {"linear": 1.97, "between strains of ±0.5%": 1.97}}}}, "changes": {"from": "AlN, stress-free", "the wurtzite phase's static permittivity along c": {"r²SCAN+rVV10": 2.32, "r²SCAN": 2.37, "PBEsol": 2.45, "LDA": 2.42, "HSE06": 2.29, "methods_agree_on_the_sign": "yes"}, "the wurtzite phase's e33, in C/m²": {"r²SCAN+rVV10": -0.03, "r²SCAN": -0.03, "PBEsol": 0.0, "LDA": 0.02, "HSE06": -0.04, "methods_agree_on_the_sign": "no"}, "the wurtzite phase's d33 with its plane clamped, in pm/V": {"r²SCAN+rVV10": 1.09, "r²SCAN": 1.02, "PBEsol": 1.35, "LDA": 1.39, "HSE06": 1.08, "methods_agree_on_the_sign": "yes"}, "the wurtzite phase's thickness coupling kt², in %": {"r²SCAN+rVV10": 0.0, "r²SCAN": -0.1, "PBEsol": 0.3, "LDA": 0.4, "HSE06": -0.1, "methods_agree_on_the_sign": "too close to tell"}, "the wurtzite phase's C33, in GPa": {"r²SCAN+rVV10": -88, "r²SCAN": -88, "PBEsol": -82, "LDA": -86, "HSE06": -88, "methods_agree_on_the_sign": "yes"}}, "r²SCAN+rVV10_structure_of_the_wurtzite_phase": {"cell_A": [[9.646, 0.0, 0.0], [0.0, 11.139, 0.0], [0.0, 0.0, 10.177]], "fractional_positions": {"Al": "0.0013 0.9984 0.9987; 0.1627 0.2469 0.9947; 0.9996 0.1620 0.2468; 0.1580 0.4053 0.2496; 0.9958 0.9979 0.5012; 0.1568 0.2548 0.4986; 0.9955 0.1649 0.7475; 0.1594 0.4059 0.7468; 0.0082 0.5031 0.9928; 0.1573 0.7548 0.0079; 0.0008 0.6716 0.2556; 0.1577 0.9250 0.2494; 0.9939 0.5021 0.5088; 0.1527 0.7569 0.5009; 0.9971 0.6693 0.7486; 0.1557 0.9180 0.7572; 0.3288 0.9953 0.9918; 0.5006 0.2554 0.0077; 0.3302 0.1756 0.2419; 0.5066 0.4041 0.2434; 0.5043 0.2491 0.4915; 0.3305 0.1555 0.7554; 0.3266 0.4913 0.0239; 0.4985 0.7485 0.0045; 0.5057 0.9278 0.2592; 0.5104 0.7541 0.5059; 0.4985 0.9130 0.7533; 0.8307 0.2561 0.9874; 0.6697 0.1597 0.2590; 0.6728 0.9956 0.5039; 0.8352 0.2466 0.5032; 0.6643 0.1646 0.7373; 0.8393 0.4200 0.7515; 0.6675 0.5025 0.0013; 0.8452 0.7501 0.9936; 0.8390 0.9230 0.2597; 0.6783 0.5018 0.5075; 0.8381 0.7523 0.5082; 0.6781 0.6729 0.7490; 0.8426 0.9140 0.7472", "Sr": "0.3313 0.0172 0.4992; 0.5057 0.3985 0.7569; 0.3285 0.6631 0.7608; 0.6684 0.0086 0.9885", "Hf": "0.3269 0.6731 0.2337; 0.3289 0.4855 0.4731; 0.8426 0.4125 0.2462; 0.6738 0.6755 0.2493", "N": "0.9961 0.0040 0.1870; 0.1573 0.2483 0.1813; 0.9977 0.1642 0.4372; 0.1325 0.4119 0.4309; 0.9985 0.0055 0.6884; 0.1616 0.2415 0.6905; 0.9949 0.1664 0.9370; 0.1698 0.4141 0.9406; 0.0138 0.5093 0.1831; 0.1493 0.7619 0.1936; 0.9940 0.6616 0.4413; 0.1356 0.9072 0.4275; 0.0026 0.4997 0.6964; 0.1354 0.7663 0.6818; 0.0067 0.6636 0.9387; 0.1623 0.9151 0.9495; 0.3322 0.0044 0.1982; 0.5086 0.2404 0.1927; 0.3276 0.2227 0.4178; 0.5286 0.4140 0.4370; 0.3251 0.9913 0.7292; 0.4907 0.2048 0.6655; 0.3349 0.1702 0.9465; 0.4955 0.4243 0.9920; 0.3294 0.4827 0.2195; 0.5041 0.7670 0.1912; 0.3327 0.6768 0.4451; 0.5263 0.9051 0.4381; 0.3042 0.4740 0.6605; 0.5299 0.7594 0.6847; 0.3264 0.6592 0.0072; 0.4720 0.8949 0.9356; 0.6737 0.9995 0.2196; 0.8317 0.2391 0.1823; 0.6731 0.1653 0.4446; 0.8358 0.4142 0.4464; 0.6738 0.9972 0.7005; 0.8343 0.2541 0.6890; 0.6595 0.2129 0.9155; 0.8388 0.4242 0.9476; 0.6664 0.4992 0.1915; 0.8480 0.7589 0.1871; 0.6750 0.6647 0.4469; 0.8358 0.9137 0.4481; 0.6971 0.5155 0.6881; 0.8380 0.7511 0.6926; 0.6690 0.6679 0.9498; 0.8660 0.9010 0.9281"}}, "run_times": ["one phase's search with PET-MAD, and its r²SCAN+rVV10 relaxations in our DFT code, 2 runs (96 atoms): 215 to 258 s each on 8 vCPUs (Intel Xeon).", "r²SCAN+rVV10 relaxations and responses to fields and strains, for 1 phase, in our DFT code (96 atoms): 1,269 s on 16 vCPUs (Intel Xeon).", "the phases relaxed again in r²SCAN, in our DFT code, with steps from PET-MAD (96 atoms): 47 s on 8 vCPUs (Intel Xeon).", "r²SCAN relaxations and responses to fields and strains, for 1 phase, in our DFT code (96 atoms): 496 s on 16 vCPUs (AMD EPYC).", "the phases relaxed again in PBEsol, in our DFT code, with steps from PET-MAD (96 atoms): 59 s on 8 vCPUs (Intel Xeon).", "PBEsol relaxations and responses to fields and strains, for 1 phase, in our DFT code (96 atoms): 367 s on 16 vCPUs (Intel Xeon).", "the phases relaxed again in LDA, in our DFT code, with steps from PET-MAD (96 atoms): 115 s on 8 vCPUs (Intel Xeon).", "LDA relaxations and responses to fields and strains, for 1 phase, in our DFT code (96 atoms): 416 s on 16 vCPUs (Intel Xeon).", "HSE06 relaxations and responses to fields and strains, for 1 phase, in our DFT code (96 atoms): 4,895 s on 16 vCPUs (Intel Xeon)."]}